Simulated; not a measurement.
{"material": "amorphous SiO₂/largely crystalline HfO₂ with an oxide layer of 50% Mg and 50% Sc", "family": "dipole layers between amorphous silica and largely crystalline hafnia", "design": {"dopant": "Sc", "codopant": "Mg", "share": 50}, "added_cations_1e14_per_cm2": {"Mg": 3.63, "Sc": 3.63}, "method": "Learned potentials made this structure. NEP89 quenched the two films, and PET-MAD relaxed them, and then, with every mass set to 25 u, melted the middle of the stack at 5000 K, held it at 3200 K for 4.5 ps, cooled it to 1400 K in 9 ps and then to 100 K, and relaxed it. r²SCAN at 500 eV (PAW, Γ point, dipole correction) then relaxed it for up to 12 steps, towards 0.12 eV/Å. Atoms tagged 0 stayed where the potentials put them, and those tagged 2 moved as one body. The undoped stacks' and crystalline oxides' values were calculated beforehand in the DFT code, with the same PAW files. A threshold shift is the vacuum step of a blank, which is the same stack with a layer of HfO₂, less this stack's.", "check_against_measurements": "This method missed its check: for six elements, differences between mean shifts were 0.32 V off, where 0.25 was allowed and predicting no change gives 0.44. That supports a large change's direction, and not its size. The other quantities are unchecked. Measured with Sc alone, in other stacks: −0.05 V for a whole film of its oxide, with fixed charge taken out (Adachi et al., ECS Transactions 11(4), 157, 2007).", "limits": "There is no silicon channel, gate metal or fixed charge, and the layer was put at the interface by hand. The potentials have no explicit long-range electrostatics. PET-MAD's energies favour large dipoles more than r²SCAN's do, so it probably exaggerates differences between layers. The slab's free faces can set its gap. The melt's height is fixed by an assumed volume for each oxide, which the added thickness mostly repeats.", "note": "This is one small glass. Its step scatters from glass to glass by 0.6 to 1.2 V, depending on the layer, so only the mean of many is a prediction. A state's shares are as the DFT code divides it among the atoms, and another division would give other shares.", "zero_of_the_shifts": "The blank only adds HfO₂ to HfO₂, which should shift nothing, yet its vacuum step lies 0.26 ± 0.05 V from that of the stack with no layer, for an unknown cause. So the zero of these shifts is unsure by about that much, and those from the blank were mostly more negative than the measured ones.", "threshold_shift_of_all_cells_V": {"mean": -0.277, "standard_error": 0.072, "cells": 128, "mean_from_the_stack_with_no_layer": -0.012}, "r2SCAN": {"vacuum_step_hafnia_less_silica_eV": -1.326, "slab_gap_eV": 4.006, "highest_filled_state_shares": {"O": 0.95, "Si": 0.03, "Hf": 0.01, "Mg": 0.01, "Sc": 0.0}, "lowest_empty_state_shares": {"O": 0.18, "Si": 0.01, "Hf": 0.01, "Mg": 0.0, "Sc": 0.79}, "threshold_shift_V": -0.233, "largest_force_left_eV_per_angstrom": 0.114, "dopants": {"Mg": {"effective_coordination_number": 4.45, "oxygen_bond_angstrom": 2.027, "share_of_its_oxygens_on_Si": 0.76, "share_of_its_oxygens_on_Hf": 0.41}, "Sc": {"effective_coordination_number": 5.21, "oxygen_bond_angstrom": 2.102, "share_of_its_oxygens_on_Si": 0.67, "share_of_its_oxygens_on_Hf": 0.44}}, "Si_O_Si_bridges": 40, "oxygens_on_one_Si": 17, "O_O_bonds": 0}, "structure_from_the_learned_potentials": {"cell_angstrom": [10.5, 10.5, 28.0], "elements": "O O Si O O O O Si Si O O Si O O O Si O O Si Si Si O O Si O O O Si O O Si Si O O O O O Si Si O O O Si Si O O Si O O Si O O O O O O O O O Si O Si Si O O O O Si Si O O Si O Hf O Hf O Hf Hf O O Hf Hf O O O O Hf O O O O O O O Hf O Hf O Hf O Hf O O Hf O O Hf O O O Hf O Hf O O O O O Hf O O O Hf O O O O Hf Hf O Hf Hf Hf O O O Hf O O O O O Hf Mg O Sc O O Sc Mg O Sc O Mg O O O O Sc O Mg", "tags": "011101000101001110010010000011001100010010101110111010100001101011110111112211121121222211222112111112122111222222221111121112121221121222211222111111111111111111", "positions_angstrom": [[2.293, 9.936, 7.137], [7.648, 2.421, 14.646], [5.64, 7.951, 12.037], [2.497, 5.239, 10.965], [10.026, 10.475, 7.343], [7.368, 8.789, 11.775], [7.614, 9.796, 6.034], [3.198, 8.731, 6.543], [0.568, 2.601, 8.611], [3.943, 1.434, 12.619], [9.346, 1.275, 5.246], [5.214, 0.564, 12.157], [1.461, 1.271, 8.618], [9.196, 4.045, 5.377], [3.136, 5.667, 16.188], [6.988, 6.74, 9.487], [7.704, 0.178, 9.994], [6.15, 9.936, 8.19], [1.002, 10.329, 8.037], [8.502, 5.401, 11.753], [3.392, 6.002, 7.419], [3.493, 7.612, 7.696], [9.323, 6.71, 12.314], [0.441, 7.893, 5.743], [5.853, 1.203, 6.228], [0.282, 7.858, 7.384], [1.754, 5.787, 7.486], [6.083, 5.442, 6.685], [7.869, 5.618, 10.252], [5.07, 0.478, 10.492], [0.398, 6.431, 8.195], [9.341, 2.633, 6.166], [7.466, 4.743, 12.724], [9.874, 4.432, 11.551], [2.081, 8.043, 5.471], [0.166, 2.857, 7.069], [4.703, 9.292, 6.061], [2.97, 4.301, 9.72], [6.062, 10.117, 6.573], [10.09, 9.16, 5.162], [4.734, 4.443, 14.386], [6.029, 2.026, 8.689], [2.707, 7.363, 12.792], [9.2, 10.286, 5.938], [1.052, 9.333, 9.314], [1.584, 3.723, 9.097], [0.882, 9.226, 10.907], [9.614, 5.577, 7.599], [9.19, 2.049, 12.401], [4.18, 4.444, 15.893], [9.985, 2.425, 9.833], [6.267, 6.156, 8.128], [4.071, 7.262, 12.007], [4.55, 5.86, 6.218], [3.727, 3.179, 10.616], [10.116, 6.56, 5.231], [7.469, 5.895, 5.912], [5.995, 3.833, 6.689], [8.076, 2.392, 7.146], [6.251, 0.56, 9.353], [6.606, 1.282, 12.532], [9.087, 5.544, 6.022], [10.215, 2.843, 11.411], [3.85, 4.76, 8.389], [0.322, 6.613, 9.723], [1.506, 7.938, 11.763], [5.867, 7.295, 10.523], [8.194, 9.177, 10.419], [6.465, 2.39, 7.171], [1.303, 2.721, 11.817], [7.987, 8.059, 9.266], [7.995, 1.459, 13.341], [6.043, 6.832, 18.75], [7.854, 2.177, 18.816], [4.486, 0.47, 20.829], [7.978, 1.732, 22.408], [8.067, 3.377, 17.269], [0.535, 7.876, 18.192], [1.85, 1.971, 15.848], [6.224, 2.883, 22.837], [2.8, 3.957, 19.16], [7.777, 7.756, 19.004], [9.724, 4.317, 21.305], [7.096, 5.775, 15.764], [4.485, 5.72, 20.823], [9.731, 0.441, 22.782], [0.974, 0.475, 20.824], [4.48, 6.979, 22.405], [8.032, 0.644, 17.358], [9.752, 5.058, 15.127], [9.733, 8.132, 22.835], [7.981, 8.448, 21.022], [4.482, 8.446, 21.016], [6.449, 9.416, 19.249], [3.041, 8.182, 14.166], [4.478, 1.732, 22.408], [2.512, 7.559, 18.52], [6.124, 9.909, 17.322], [8.759, 8.218, 15.008], [4.282, 6.799, 17.854], [5.084, 9.502, 12.588], [0.975, 1.732, 22.407], [5.85, 10.444, 15.392], [0.975, 3.199, 21.015], [0.977, 6.983, 22.402], [0.707, 3.72, 16.869], [0.274, 9.476, 16.903], [9.198, 3.233, 15.762], [6.234, 0.441, 22.779], [4.478, 3.194, 21.013], [2.727, 5.69, 22.767], [9.73, 9.569, 21.308], [7.973, 5.725, 20.824], [2.726, 4.313, 21.303], [7.975, 3.198, 21.017], [0.969, 5.723, 20.822], [3.904, 2.83, 16.253], [2.094, 1.603, 17.865], [10.267, 1.49, 15.695], [8.734, 6.585, 16.086], [4.788, 8.357, 16.742], [2.728, 8.13, 22.833], [0.269, 9.286, 13.944], [4.554, 3.011, 18.476], [9.346, 6.622, 18.06], [6.228, 5.69, 22.781], [9.664, 8.888, 19.277], [6.228, 8.131, 22.838], [1.547, 9.003, 15.268], [6.233, 9.565, 21.311], [7.986, 0.474, 20.826], [9.072, 10.096, 15.956], [1.085, 2.992, 18.703], [6.226, 4.316, 21.307], [9.679, 2.831, 19.271], [9.725, 2.884, 22.835], [2.728, 0.44, 22.775], [7.979, 6.98, 22.409], [2.727, 2.881, 22.833], [7.756, 8.611, 17.133], [0.803, 7.134, 16.187], [0.98, 8.449, 21.011], [9.724, 5.691, 22.777], [2.731, 9.565, 21.308], [0.68, 6.052, 11.45], [4.978, 4.697, 17.347], [2.751, 1.419, 10.982], [1.97, 3.506, 14.461], [9.718, 9.267, 11.097], [9.02, 8.564, 13.106], [5.0, 8.795, 14.632], [1.978, 5.949, 13.314], [1.297, 5.33, 15.293], [6.289, 3.42, 19.298], [5.764, 1.859, 15.602], [1.6, 10.488, 11.526], [2.504, 0.228, 15.351], [5.572, 1.406, 17.758], [8.455, 0.051, 13.991], [2.86, 3.996, 12.632], [6.088, 7.406, 13.515], [6.345, 5.538, 14.012]]}, "structure_after_r2SCAN": {"cell_angstrom": [10.5, 10.5, 28.0], "elements": "O O Si O O O O Si Si O O Si O O O Si O O Si Si Si O O Si O O O Si O O Si Si O O O O O Si Si O O O Si Si O O Si O O Si O O O O O O O O O Si O Si Si O O O O Si Si O O Si O Hf O Hf O Hf Hf O O Hf Hf O O O O Hf O O O O O O O Hf O Hf O Hf O Hf O O Hf O O Hf O O O Hf O Hf O O O O O Hf O O O Hf O O O O Hf Hf O Hf Hf Hf O O O Hf O O O O O Hf Mg O Sc O O Sc Mg O Sc O Mg O O O O Sc O Mg", "tags": "011101000101001110010010000011001100010010101110111010100001101011110111112211121121222211222112111112122111222222221111121112121221121222211222111111111111111111", "positions_angstrom": [[2.293, 9.936, 7.137], [7.598, 2.304, 14.553], [5.548, 7.917, 11.963], [2.48, 5.213, 10.947], [10.026, 10.475, 7.343], [7.306, 8.76, 11.722], [7.614, 9.796, 6.034], [3.198, 8.731, 6.543], [0.568, 2.601, 8.611], [3.869, 1.392, 12.573], [9.346, 1.275, 5.246], [5.132, 0.518, 12.098], [1.461, 1.271, 8.618], [9.196, 4.045, 5.377], [2.958, 5.557, 16.037], [6.968, 6.738, 9.474], [7.687, 0.183, 9.986], [6.15, 9.936, 8.19], [1.002, 10.329, 8.037], [8.428, 5.324, 11.723], [3.392, 6.002, 7.419], [3.493, 7.612, 7.696], [9.254, 6.62, 12.293], [0.441, 7.893, 5.743], [5.853, 1.203, 6.228], [0.282, 7.858, 7.384], [1.754, 5.787, 7.486], [6.083, 5.442, 6.685], [7.828, 5.597, 10.224], [5.02, 0.444, 10.437], [0.398, 6.431, 8.195], [9.341, 2.633, 6.166], [7.36, 4.666, 12.656], [9.793, 4.355, 11.521], [2.081, 8.043, 5.471], [0.166, 2.857, 7.069], [4.703, 9.292, 6.061], [2.962, 4.28, 9.709], [6.062, 10.117, 6.573], [10.09, 9.16, 5.162], [4.501, 4.44, 14.169], [6.029, 2.026, 8.689], [2.62, 7.27, 12.734], [9.2, 10.286, 5.938], [1.056, 9.332, 9.309], [1.564, 3.734, 9.086], [0.829, 9.187, 10.892], [9.614, 5.577, 7.599], [9.135, 1.941, 12.327], [4.015, 4.35, 15.716], [9.949, 2.388, 9.786], [6.267, 6.156, 8.128], [3.985, 7.2, 11.947], [4.55, 5.86, 6.218], [3.679, 3.125, 10.588], [10.116, 6.56, 5.231], [7.469, 5.895, 5.912], [5.995, 3.833, 6.689], [8.076, 2.392, 7.146], [6.232, 0.562, 9.347], [6.538, 1.215, 12.447], [9.087, 5.544, 6.022], [10.156, 2.773, 11.372], [3.85, 4.76, 8.389], [0.307, 6.618, 9.72], [1.413, 7.893, 11.759], [5.8, 7.281, 10.459], [8.148, 9.169, 10.391], [6.465, 2.39, 7.171], [1.236, 2.67, 11.769], [7.958, 8.051, 9.237], [7.93, 1.353, 13.254], [5.85, 6.696, 18.598], [7.567, 2.023, 18.623], [4.241, 0.396, 20.612], [7.733, 1.658, 22.191], [7.816, 3.253, 17.105], [0.348, 7.688, 18.118], [1.796, 1.827, 15.714], [5.979, 2.809, 22.62], [2.546, 3.857, 18.974], [7.578, 7.607, 18.845], [9.479, 4.243, 21.089], [6.826, 5.708, 15.648], [4.24, 5.645, 20.607], [9.486, 0.367, 22.566], [0.73, 0.401, 20.608], [4.235, 6.905, 22.189], [7.905, 0.502, 17.15], [9.567, 4.884, 15.082], [9.489, 8.058, 22.618], [7.736, 8.374, 20.805], [4.238, 8.372, 20.8], [6.219, 9.297, 19.057], [2.941, 8.06, 14.117], [4.234, 1.658, 22.192], [2.351, 7.464, 18.379], [5.99, 9.765, 17.128], [8.658, 8.053, 14.903], [4.105, 6.679, 17.702], [4.973, 9.45, 12.489], [0.731, 1.658, 22.19], [5.71, 10.364, 15.235], [0.73, 3.125, 20.799], [0.732, 6.908, 22.185], [0.561, 3.508, 16.783], [0.192, 9.33, 16.883], [9.127, 3.048, 15.749], [5.99, 0.367, 22.563], [4.233, 3.119, 20.797], [2.483, 5.616, 22.551], [9.486, 9.495, 21.092], [7.729, 5.651, 20.608], [2.482, 4.238, 21.086], [7.731, 3.124, 20.801], [0.725, 5.649, 20.605], [3.868, 2.708, 16.027], [2.196, 1.516, 17.736], [10.228, 1.304, 15.61], [8.502, 6.428, 15.976], [4.613, 8.241, 16.586], [2.483, 8.056, 22.617], [0.143, 9.232, 14.052], [4.304, 2.859, 18.27], [9.13, 6.445, 17.947], [5.984, 5.616, 22.564], [9.429, 8.754, 19.102], [5.983, 8.057, 22.622], [1.486, 8.86, 15.287], [5.989, 9.491, 21.094], [7.741, 0.4, 20.61], [9.032, 9.932, 15.824], [0.918, 2.718, 18.596], [5.982, 4.242, 21.091], [9.468, 2.553, 19.035], [9.481, 2.809, 22.618], [2.483, 0.366, 22.559], [7.735, 6.905, 22.193], [2.482, 2.807, 22.616], [7.584, 8.446, 16.972], [0.638, 6.973, 16.131], [0.736, 8.375, 20.795], [9.48, 5.617, 22.561], [2.486, 9.491, 21.092], [0.613, 5.96, 11.425], [4.768, 4.584, 17.197], [2.649, 1.383, 10.96], [1.884, 3.412, 14.388], [9.671, 9.223, 11.062], [8.943, 8.481, 13.038], [4.859, 8.721, 14.515], [1.853, 5.869, 13.244], [1.117, 5.216, 15.186], [6.022, 3.302, 19.119], [5.796, 1.763, 15.541], [1.522, 10.442, 11.554], [2.45, 0.079, 15.291], [5.504, 1.302, 17.623], [8.362, -0.068, 13.886], [2.868, 3.958, 12.614], [6.006, 7.367, 13.425], [6.179, 5.488, 13.864]]}, "run_times": ["melt and quench of 2 cells with the learned potential PET-MAD, 64 runs (162 atoms): 2,001 to 4,975 s each on 4 vCPUs (AMD EPYC, Intel Xeon).", "r²SCAN relaxation, 128 runs (162 atoms): 108 to 693 s each on 16 vCPUs (AMD EPYC, Intel Xeon).", "HSE06 single point, 4 runs (162 atoms): 415 to 692 s each on 16 vCPUs (AMD EPYC)."]}